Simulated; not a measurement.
{"formula": "NbFeOsAl", "space_group": "F-43m", "property": "Mössbauer parameters", "of": {"nucleus": "189Os"}, "method": {"name": "r²SCAN", "program": "dft", "known_error": "In our tests its isomer shifts missed 5 measured ones by 0.18 mm/s on average, of a range of 5.3."}, "notes": ["The parameters are for atoms at rest. They are calculated with harder PAW data than usual. Velocities are for the γ ray of 36.2 keV.", "The isomer shift is against a source of ¹⁸⁹Ir, from the density at the nucleus by a straight line that is fitted to the measured shifts of 5 sites. So few sites, none of them in an alloy, make the known error itself unsure, and three of them are complex ions, which we calculated in salts of our own choice.", "The values leave out spin–orbit coupling.", "The remaining notes are on the crystal's structure and ground state.", "r²SCAN puts the magnetic metals Cr, Fe and Co too low in energy beside many of their compounds, so one that has been made can seem unstable, most of all where that element is among its competing phases.", "In an intermetallic compound, boride, carbide or silicide of a transition metal, the gap in r²SCAN can be too wide as well as too narrow."], "structure": {"cell": {"a": 6.063}, "sites": [["Nb", "4a", 0, 0, 0], ["Fe", "4c", 0.25, 0.25, 0.25], ["Os", "4d", 0.75, 0.75, 0.75], ["Al", "4b", 0.5, 0.5, 0.5]], "relaxed_in": "r²SCAN", "starting_structure": "a calculated one from the Open Quantum Materials Database"}, "values": {"sites": {"Os": {"isomer_shift_mm_per_s": -0.58, "quadrupole_coupling_mm_per_s": 0}}}, "ground_state": {"method": "r²SCAN", "program": "dft", "energy_above_hull_meV_per_atom": 14, "magnetic_order": "none"}, "notes_on_the_results": {"notes": ["By Löwdin's projections, Os's d orbitals hold 7.17 electrons. These counts move charge from anions to cations, so they compare only between sites with like neighbours, and to about 0.03 electron."]}, "run_times": {"this_property": ["r²SCAN single point with electric field gradients (4 atoms, 9×9×9 k-mesh, 800 eV cutoff): 5 s on 4 vCPUs (AMD EPYC).", "r²SCAN single point (4 atoms, 9×9×9 k-mesh): 3 s on 4 vCPUs (AMD EPYC).", "Together these used 32 vCPU-seconds."]}}